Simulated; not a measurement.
{"formula": "Cd2SeS", "space_group": "P3m1", "property": "dielectric response", "method": {"name": "r²SCAN perturbation theory for the field, and r²SCAN+rVV10 finite displacements for the vibrations, at 0 K", "program": "dft", "known_error": "In our tests against measurements, in r²SCAN, electronic permittivities of main-group and closed-shell compounds were typically 4% too high (65 crystals), and static ones under 20 were 4% off (85, mostly measured at room temperature)."}, "notes": ["In our tests on crystals that have gaps under 1.5 eV and no Pb or Bi, the electronic permittivity was up to 40% off.", "The indices and the reflectance, at normal incidence, hold well below the gap and above the vibrations, and the polarisability is by Clausius and Mossotti's relation. A single permittivity is a mean over directions, and the single index and the reflectance follow from the mean electronic permittivity. The principal indices are listed lowest first, and the birefringence is their spread.", "Tensors have x along a and y in the plane of a and b, and a Born tensor is that of the atom at its site's listed position, with a row for each direction of the field. An element's sites are numbered in the structure's order.", "The listed frequencies are harmonic, at Γ and transverse, with each degenerate set given once. Stability away from Γ wasn't calculated.", "The static permittivity is for a cell that keeps its shape, so it leaves out any part from a piezoelectric strain.", "The remaining notes are on the crystal's structure and ground state.", "The gap in r²SCAN+rVV10 is typically 20 to 30% too narrow, by our tests."], "caution": "Some of these results are doubtful; see the notes after them.", "structure": {"cell": {"a": 4.227, "c": 6.896}, "sites": [["Cd", "1a", 0, 0, 0], ["Cd", "1b", "1/3", "2/3", 0.4787], ["Se", "1a", 0, 0, 0.6162], ["S", "1b", "1/3", "2/3", 0.111]], "relaxed_in": "r²SCAN+rVV10", "starting_structure": "a calculated one from the Materials Project"}, "values": {"static_permittivity": 9.23, "electronic_permittivity": 5.89, "ionic_permittivity": 3.34, "refractive_index": 2.43, "principal_refractive_indices": [2.423, 2.423, 2.434], "birefringence": 0.012, "reflectance_below_the_gap": 0.173, "electronic_polarisability_Å3_per_formula_unit": 15.8, "static_permittivity_tensor": [[9.05, 0, 0], [0, 9.05, 0], [0, 0, 9.58]], "electronic_permittivity_tensor": [[5.87, 0, 0], [0, 5.87, 0], [0, 0, 5.93]], "born_charges_e": [{"site": "Cd1", "mean": 2.21, "tensor": [[2.16, 0, 0], [0, 2.16, 0], [0, 0, 2.32]]}, {"site": "Cd2", "mean": 2.16, "tensor": [[2.15, 0, 0], [0, 2.15, 0], [0, 0, 2.18]]}, {"site": "Se", "mean": -2.1, "tensor": [[-2.08, 0, 0], [0, -2.08, 0], [0, 0, -2.14]]}, {"site": "S", "mean": -2.27, "tensor": [[-2.23, 0, 0], [0, -2.23, 0], [0, 0, -2.37]]}], "infrared_active_frequencies_cm-1": [35, 130, 175, 178, 233, 266], "permittivity_that_each_adds": [0.0, 0.02, 0.89, 1.12, 1.0, 0.31], "other_optical_frequencies_cm-1": [], "highest_polar_longitudinal_frequency_cm-1": 293}, "measured": ["Measured on Cd2SeS (alloy, P63mc): refractive index 2.35 (film, transmission)."], "ground_state": {"method": "r²SCAN+rVV10", "program": "dft", "energy_above_hull_meV_per_atom": 7, "magnetic_order": "none"}, "notes_on_the_results": {"notes": ["The least direct gap is only 1.19 eV in r²SCAN, whose gaps are usually too narrow, so the electronic permittivity and the figures that follow from it may be too large. In our tests r²SCAN's ε∞ was 7% above measurement in GaAs, but 29% in Cu₂O, whose band edge has d states.", "Of the 3.34 that the ions add to the mean permittivity, 1.12 comes from the vibration at 178 cm⁻¹ (kinetic energy 61% Se and 39% Cd), 1.00 from that at 233 cm⁻¹ (80% S and 19% Cd) and 0.89 from that at 175 cm⁻¹ (68% Se and 30% Cd). The polar vibrations' mean frequency, weighted by what each adds and taken over inverse squares, is 195 cm⁻¹.", "The lowest optical vibration's kinetic energy is 75% Cd and 15% Se, and the highest one's 85% S."]}, "run_times": {"this_property": ["r²SCAN+rVV10 finite-difference Γ-point phonons with their ground state (4 atoms, 243 k-points): 18 s on 16 vCPUs (AMD EPYC).", "r²SCAN DFPT permittivity and Born charges with their ground state (4 atoms, 243 k-points, 243-point k-mesh for the density and further k-points of its own for the field's response): 76 s on 4 vCPUs (AMD EPYC).", "Together these used 9.9 vCPU-minutes."]}}